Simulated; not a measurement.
{"series": "Gases in amorphous SiO₂ of ordinary density, built by bond switching", "what_changes": "the gas", "about": "These values are gathered from the members' own records, and the series may have further members that aren't given here. A pair of members is compared in the methods that have both. The methods disagree on it if two put it in opposite orders, each by more than any stated margin, and it's otherwise too close to tell if one is within that margin. Signs are counted likewise. A percentage is null where the mean size is within the margin. Agreement between methods doesn't show that they're right.", "quantities": [{"quantity": "the energy of solution at the lowest site, above the free gas, in eV", "methods_and_checks": ["Plane-wave PAW DFT in VASP 6.6.1, at Γ, as medians over up to five periodic amorphous cells of about 100 to 150 atoms, each with one whole, neutral molecule or atom of the gas. The cells were quenched by a learned potential, or built by bond switching with an assumed chemistry, and then relaxed by DFT. A learned potential proposed the sites and paths, with N₂ standing in for O₂ and NO, and r²SCAN+rVV10 converged those that decide. The other methods are single points at its structures, and r²SCAN alone lacks long-range dispersion. There is no zero-point or thermal term. Only the whole gas is followed. One that reacts with a film may be held more tightly, or pass through in another form, which these values leave out. r²SCAN+rVV10's medians, with zero-point energy, were compared with measurements by marks that were set beforehand. For He, Ne, H₂, O₂, Ar and N₂ in plain, melt-quenched amorphous SiO₂ they're 0.07 eV from silica glass's heats of solution on average, and five bind too strongly. That passes the mark of 0.1 eV, but is 64% of their mean size, so it shows little more than that they're small. SiO₂ of ordinary density that was built by bond switching does the same. No other member was checked."], "members": [{"member": "He", "note": "In 5 of 5 cells, r²SCAN+rVV10 gives -0.04, -0.04, -0.04, -0.05 and -0.04.", "r²SCAN+rVV10": -0.04, "r²SCAN": -0.01}, {"member": "Ne", "note": "In 5 of 5 cells, r²SCAN+rVV10 gives -0.15, -0.13, -0.15, -0.17 and -0.16.", "r²SCAN+rVV10": -0.15, "rev-vdW-DF2": -0.11, "PBE0-D3(BJ)": -0.09}, {"member": "Ar", "note": "In 5 of 5 cells, r²SCAN+rVV10 gives -0.25, -0.27, -0.18, -0.26 and -0.27.", "r²SCAN+rVV10": -0.26, "rev-vdW-DF2": -0.22, "PBE0-D3(BJ)": -0.23}, {"member": "Kr", "note": "In 5 of 5 cells, r²SCAN+rVV10 gives -0.28, -0.32, -0.13, -0.30 and -0.29.", "r²SCAN+rVV10": -0.29, "PBE0-D3(BJ)": -0.28, "r²SCAN": -0.04}, {"member": "Xe", "note": "In 5 of 5 cells, r²SCAN+rVV10 gives -0.27, -0.35, 0.04, -0.39 and -0.25.", "PBE0-D3(BJ)": -0.3}, {"member": "H₂", "note": "In 5 of 5 cells, r²SCAN+rVV10 gives -0.13, -0.12, -0.12, -0.14 and -0.13.", "r²SCAN+rVV10": -0.13, "rev-vdW-DF2": -0.12, "PBE0-D3(BJ)": -0.15, "r²SCAN": -0.04}, {"member": "HF", "note": "In 5 of 5 cells, r²SCAN+rVV10 gives -0.55, -0.60, -0.50, -0.63 and -0.59.", "r²SCAN+rVV10": -0.59, "r²SCAN": -0.43}, {"member": "H₂O", "note": "In 5 of 5 cells, r²SCAN+rVV10 gives -0.56, -0.61, -0.57, -0.61 and -0.63.", "r²SCAN+rVV10": -0.61, "PBE0-D3(BJ)": -0.49, "r²SCAN": -0.41}, {"member": "NH₃", "note": "In 5 of 5 cells, r²SCAN+rVV10 gives -0.65, -0.82, -0.62, -0.84 and -0.95.", "r²SCAN+rVV10": -0.82, "r²SCAN": -0.57}, {"member": "CH₄", "note": "In 5 of 5 cells, r²SCAN+rVV10 gives -0.31, -0.34, -0.21, -0.30 and -0.31.", "r²SCAN+rVV10": -0.31, "rev-vdW-DF2": -0.26, "PBE0-D3(BJ)": -0.31}, {"member": "CO", "note": "In 5 of 5 cells, r²SCAN+rVV10 gives -0.33, -0.33, -0.33, -0.31 and -0.32.", "r²SCAN+rVV10": -0.33, "PBE0-D3(BJ)": -0.32}, {"member": "N₂", "note": "In 5 of 5 cells, r²SCAN+rVV10 gives -0.30, -0.29, -0.27, -0.29 and -0.28.", "r²SCAN+rVV10": -0.29, "r²SCAN": -0.06}, {"member": "NO", "note": "In 5 of 5 cells, r²SCAN+rVV10 gives -0.36, -0.32, -0.36, -0.38 and -0.35.", "rev-vdW-DF2": -0.3, "r²SCAN": -0.12}, {"member": "O₂", "note": "In 5 of 5 cells, r²SCAN+rVV10 gives -0.31, -0.30, -0.32, -0.32 and -0.32. Doubts: a relaxation is unfinished.", "r²SCAN+rVV10": -0.32, "rev-vdW-DF2": -0.24, "r²SCAN": -0.09}, {"member": "HCl", "note": "In 5 of 5 cells, r²SCAN+rVV10 gives -0.44, -0.46, -0.38, -0.42 and -0.45.", "r²SCAN+rVV10": -0.44, "rev-vdW-DF2": -0.39, "PBE0-D3(BJ)": -0.43, "r²SCAN": -0.2}, {"member": "CO₂", "note": "In 5 of 5 cells, r²SCAN+rVV10 gives -0.54, -0.45, -0.57, -0.49 and -0.47.", "r²SCAN+rVV10": -0.49, "rev-vdW-DF2": -0.41, "PBE0-D3(BJ)": -0.42, "r²SCAN": -0.22}, {"member": "Cl₂", "note": "In 5 of 5 cells, r²SCAN+rVV10 gives -0.49, -0.60, -0.26, -0.58 and -0.50.", "rev-vdW-DF2": -0.43, "PBE0-D3(BJ)": -0.47}]}, {"quantity": "the barrier to permeation, which is the highest energy on the lowest endless path minus the free gas's, in eV", "methods_and_checks": ["Plane-wave PAW DFT in VASP 6.6.1, at Γ, as medians over up to five periodic amorphous cells of about 100 to 150 atoms, each with one whole, neutral molecule or atom of the gas. The cells were quenched by a learned potential, or built by bond switching with an assumed chemistry, and then relaxed by DFT. A learned potential proposed the sites and paths, with N₂ standing in for O₂ and NO, and r²SCAN+rVV10 converged those that decide. The other methods are single points at its structures, and r²SCAN alone lacks long-range dispersion. There is no zero-point or thermal term. Only the whole gas is followed. One that reacts with a film may be held more tightly, or pass through in another form, which these values leave out. r²SCAN+rVV10's medians, with zero-point energy, were compared with measurements by marks that were set beforehand. Plain, melt-quenched amorphous SiO₂ passes, against silica glass. For He, Ne, H₂, O₂, Ar and N₂ the barriers to diffusion are off by 0.11 eV (14%) on average, and the permeabilities, at 200 to 1,000 °C, by a factor of 5. With Kr too, the permeabilities' activation energies are off by 0.16 eV (19%). Ar's barriers are too high, and O₂'s and N₂'s too low. SiO₂ of ordinary density that was built by bond switching is too open: its permeabilities are about 30 times too high, and their activation energies just miss their mark of 25%. A looser set of four barriers to diffusion, whose real films may differ from these cells, is off by 44%, and misses its mark of 35%. He's in amorphous ZrSiO₄ is within 1%, and water's is too low by under 10% in SiO₂ and by about a quarter in porous SiCOH, but H₂'s in hydrogenated carbon is six times too high. Against membranes that probably have pores or defects, with no mark, the activation energies of He and H₂ in SiC:H are six to eight times too high, and in the most methylated SiCOH, He's is about 20% too high and CO₂'s a third of the measured one. So a deposited film may pass a gas far more easily than these cells do. No other member was checked."], "members": [{"member": "He", "note": "In 5 of 5 cells, r²SCAN+rVV10 gives 0.03, 0.20, 0.09, 0.08 and 0.26.", "r²SCAN+rVV10": 0.09, "rev-vdW-DF2": 0.12, "PBE0-D3(BJ)": 0.1, "r²SCAN": 0.14}, {"member": "Ne", "note": "In 5 of 5 cells, r²SCAN+rVV10 gives -0.01, 0.27, 0.10, 0.10 and 0.38.", "r²SCAN+rVV10": 0.1, "rev-vdW-DF2": 0.26, "PBE0-D3(BJ)": 0.26}, {"member": "Ar", "rev-vdW-DF2": 1.04, "PBE0-D3(BJ)": 1.03, "r²SCAN": 1.17}, {"member": "Kr", "note": "In 5 of 5 cells, r²SCAN+rVV10 gives 0.67, 2.00, 1.49, 1.37 and 1.67.", "r²SCAN+rVV10": 1.49, "rev-vdW-DF2": 1.57, "PBE0-D3(BJ)": 1.55, "r²SCAN": 1.79}, {"member": "Xe", "r²SCAN+rVV10": 2.48, "rev-vdW-DF2": 2.48, "PBE0-D3(BJ)": 2.44, "r²SCAN": 2.88}, {"member": "H₂", "note": "In 5 of 5 cells, r²SCAN+rVV10 gives 0.05, 0.30, 0.13, 0.17 and 0.41. Doubts: a relaxation failed.", "r²SCAN+rVV10": 0.17, "rev-vdW-DF2": 0.2, "PBE0-D3(BJ)": 0.15}, {"member": "HF", "note": "In 5 of 5 cells, r²SCAN+rVV10 gives -0.20, 0.07, -0.10, -0.18 and 0.21.", "r²SCAN+rVV10": -0.1, "r²SCAN": 0.06}, {"member": "H₂O", "note": "In 5 of 5 cells, r²SCAN+rVV10 gives -0.10, 0.25, -0.03, 0.08 and 0.46. Doubts: a lower path may have been missed.", "rev-vdW-DF2": 0.22, "PBE0-D3(BJ)": 0.18}, {"member": "NH₃", "note": "In 5 of 5 cells, r²SCAN+rVV10 gives 0.05, 0.27, 0.36, 0.48 and 0.45. Doubts: a lower path may have been missed.", "rev-vdW-DF2": 0.43, "PBE0-D3(BJ)": 0.42}, {"member": "CH₄", "r²SCAN+rVV10": 1.32, "rev-vdW-DF2": 1.44, "PBE0-D3(BJ)": 1.33, "r²SCAN": 1.61}, {"member": "CO", "note": "In 5 of 5 cells, r²SCAN+rVV10 gives 0.23, 0.92, 0.62, 0.41 and 0.90.", "rev-vdW-DF2": 0.76}, {"member": "N₂", "note": "In 5 of 5 cells, r²SCAN+rVV10 gives 0.25, 0.99, 0.72, 0.57 and 0.98.", "rev-vdW-DF2": 0.85, "PBE0-D3(BJ)": 0.82}, {"member": "NO", "note": "In 5 of 5 cells, r²SCAN+rVV10 gives 0.04, 0.68, 0.37, 0.27 and 0.64. Doubts: a cell's value may be too low.", "r²SCAN+rVV10": 0.37, "PBE0-D3(BJ)": 0.57}, {"member": "O₂", "note": "In 5 of 5 cells, r²SCAN+rVV10 gives 0.10, 0.68, 0.40, 0.23 and 0.69. Doubts: a relaxation is unfinished.", "rev-vdW-DF2": 0.57, "PBE0-D3(BJ)": 0.63, "r²SCAN": 0.66}, {"member": "HCl", "note": "In 5 of 5 cells, r²SCAN+rVV10 gives 0.40, 1.39, 1.00, 0.97 and 1.32. Doubts: a lower path may have been missed.", "PBE0-D3(BJ)": 1.05}, {"member": "CO₂", "note": "In 5 of 5 cells, r²SCAN+rVV10 gives 0.06, 0.89, 0.54, 0.46 and 0.73.", "rev-vdW-DF2": 0.77, "PBE0-D3(BJ)": 0.75}, {"member": "Cl₂", "r²SCAN+rVV10": 1.53, "rev-vdW-DF2": 1.61, "PBE0-D3(BJ)": 1.58, "r²SCAN": 2.0}]}, {"quantity": "the barrier to diffusion, which is the highest energy on the lowest endless path minus the lowest site's, in eV", "methods_and_checks": ["Plane-wave PAW DFT in VASP 6.6.1, at Γ, as medians over up to five periodic amorphous cells of about 100 to 150 atoms, each with one whole, neutral molecule or atom of the gas. The cells were quenched by a learned potential, or built by bond switching with an assumed chemistry, and then relaxed by DFT. A learned potential proposed the sites and paths, with N₂ standing in for O₂ and NO, and r²SCAN+rVV10 converged those that decide. The other methods are single points at its structures, and r²SCAN alone lacks long-range dispersion. There is no zero-point or thermal term. Only the whole gas is followed. One that reacts with a film may be held more tightly, or pass through in another form, which these values leave out. r²SCAN+rVV10's medians, with zero-point energy, were compared with measurements by marks that were set beforehand. Plain, melt-quenched amorphous SiO₂ passes, against silica glass. For He, Ne, H₂, O₂, Ar and N₂ the barriers to diffusion are off by 0.11 eV (14%) on average, and the permeabilities, at 200 to 1,000 °C, by a factor of 5. With Kr too, the permeabilities' activation energies are off by 0.16 eV (19%). Ar's barriers are too high, and O₂'s and N₂'s too low. SiO₂ of ordinary density that was built by bond switching is too open: its permeabilities are about 30 times too high, and their activation energies just miss their mark of 25%. A looser set of four barriers to diffusion, whose real films may differ from these cells, is off by 44%, and misses its mark of 35%. He's in amorphous ZrSiO₄ is within 1%, and water's is too low by under 10% in SiO₂ and by about a quarter in porous SiCOH, but H₂'s in hydrogenated carbon is six times too high. Against membranes that probably have pores or defects, with no mark, the activation energies of He and H₂ in SiC:H are six to eight times too high, and in the most methylated SiCOH, He's is about 20% too high and CO₂'s a third of the measured one. So a deposited film may pass a gas far more easily than these cells do. No other member was checked."], "members": [{"member": "He", "note": "In 5 of 5 cells, r²SCAN+rVV10 gives 0.08, 0.24, 0.12, 0.13 and 0.31.", "r²SCAN+rVV10": 0.13, "rev-vdW-DF2": 0.17, "PBE0-D3(BJ)": 0.14, "r²SCAN": 0.14}, {"member": "Ne", "note": "In 5 of 5 cells, r²SCAN+rVV10 gives 0.14, 0.40, 0.25, 0.27 and 0.54.", "rev-vdW-DF2": 0.35, "PBE0-D3(BJ)": 0.32, "r²SCAN": 0.28}, {"member": "Ar", "rev-vdW-DF2": 1.15, "PBE0-D3(BJ)": 1.15, "r²SCAN": 1.14}, {"member": "Kr", "note": "In 5 of 5 cells, r²SCAN+rVV10 gives 0.96, 2.32, 1.62, 1.66 and 1.96.", "r²SCAN+rVV10": 1.66, "rev-vdW-DF2": 1.72, "PBE0-D3(BJ)": 1.73, "r²SCAN": 1.74}, {"member": "Xe", "note": "In 5 of 5 cells, r²SCAN+rVV10 gives 1.56, 3.57, 2.47, 2.65 and 2.72.", "r²SCAN+rVV10": 2.65, "rev-vdW-DF2": 2.62, "PBE0-D3(BJ)": 2.66, "r²SCAN": 2.75}, {"member": "H₂", "note": "In 5 of 5 cells, r²SCAN+rVV10 gives 0.18, 0.43, 0.26, 0.31 and 0.53. Doubts: a relaxation failed.", "r²SCAN+rVV10": 0.31, "rev-vdW-DF2": 0.35, "PBE0-D3(BJ)": 0.31, "r²SCAN": 0.31}, {"member": "HF", "note": "In 5 of 5 cells, r²SCAN+rVV10 gives 0.34, 0.67, 0.40, 0.45 and 0.80.", "rev-vdW-DF2": 0.49, "r²SCAN": 0.44}, {"member": "H₂O", "note": "Doubts: a lower path may have been missed."}, {"member": "NH₃", "note": "Doubts: a lower path may have been missed.", "rev-vdW-DF2": 1.12, "PBE0-D3(BJ)": 1.08}, {"member": "CH₄", "note": "In 5 of 5 cells, r²SCAN+rVV10 gives 0.81, 2.04, 1.53, 1.59 and 1.66.", "r²SCAN+rVV10": 1.59, "rev-vdW-DF2": 1.67, "PBE0-D3(BJ)": 1.63, "r²SCAN": 1.65}, {"member": "CO"}, {"member": "N₂", "rev-vdW-DF2": 1.02, "PBE0-D3(BJ)": 1.04}, {"member": "NO", "note": "Doubts: a cell's value may be too low.", "rev-vdW-DF2": 0.79, "PBE0-D3(BJ)": 0.82, "r²SCAN": 0.76}, {"member": "O₂", "note": "Doubts: a relaxation is unfinished.", "rev-vdW-DF2": 0.78, "PBE0-D3(BJ)": 0.82, "r²SCAN": 0.75}, {"member": "HCl", "note": "In 5 of 5 cells, r²SCAN+rVV10 gives 0.84, 1.84, 1.38, 1.40 and 1.77. Doubts: a lower path may have been missed.", "r²SCAN+rVV10": 1.4, "rev-vdW-DF2": 1.41, "PBE0-D3(BJ)": 1.4, "r²SCAN": 1.4}, {"member": "CO₂", "rev-vdW-DF2": 1.17, "PBE0-D3(BJ)": 1.16}, {"member": "Cl₂", "r²SCAN+rVV10": 1.85, "rev-vdW-DF2": 1.91, "PBE0-D3(BJ)": 1.91, "r²SCAN": 1.97}]}]}